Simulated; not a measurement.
{"formula": "Sc3PdZn2", "space_group": "P-3m1", "property": "plasma frequency and Fermi velocity", "method": {"name": "r²SCAN", "program": "The DFT code and BoltzTraP2 26.3.1", "known_error": "In our tests on 28 metals, its plasma frequencies missed the measured ones by 13% in the median and were mostly too high, most of all in the magnets Fe and FeSn, at 1.7 and 2.6 times the measured."}, "notes": ["BoltzTraP2 interpolated the bands from 1588 irreducible k-points. The sums over the Fermi surface are at 300 K, without spin–orbit coupling. The plasma frequency is Drude's, unscreened. All electrons are taken to have one mean free path λ, which isn't calculated. Correlations that make electrons heavier are left out."], "structure": {"cell": {"a": 4.69, "c": 5.749}, "sites": [["Sc", "1a", 0, 0, 0], ["Sc", "2d", "1/3", "2/3", 0.3378], ["Pd", "1b", 0, 0, 0.5], ["Zn", "2d", "1/3", "2/3", 0.8422]], "relaxed_in": "r²SCAN", "starting_structure": "a calculated one from the Alexandria database"}, "values": {"plasma_frequency_eV": 4.55, "rms_fermi_velocity_1e5_m_per_s": 4.84, "resistivity_times_mean_free_path_1e-16_ohm_m2": 12.0, "lowest_plasma_frequency_eV": 4.11, "highest_plasma_frequency_eV": 4.76, "resistivity_times_mean_free_path_along_best_axis_1e-16_ohm_m2": 11.1, "resistivity_times_mean_free_path_along_worst_axis_1e-16_ohm_m2": 14.4}, "ground_state": {"method": "r²SCAN", "program": "dft", "energy_above_hull_meV_per_atom": 6, "magnetic_order": "none"}, "notes_on_the_results": {"notes": ["The plasma frequency is 4.76 eV in the ab plane and 4.11 along c, with a root mean square of 4.55. On their own k-mesh, these sums have 0.62 states per eV and atom at the Fermi level.", "The resistivity times λ is 11.1 × 10⁻¹⁶ Ω m² in the ab plane and 14.4 along c, with a harmonic mean of 12.0."]}, "run_times": {"this_property": ["r²SCAN single point with band energies, 2 runs (6 atoms, 525 k-points): 12 s (bands at 94 k-points) and 18 s (bands at 231 k-points) on 4 vCPUs (AMD EPYC).", "r²SCAN single point with band energies, 5 runs (6 atoms, 525 k-points): from 6 s (bands at 320 k-points) to 15 s (bands at 1,588 k-points) on 16 vCPUs (AMD EPYC), summing to 51 s.", "BoltzTraP2, band interpolation and Boltzmann transport, 4 runs (6 atoms, 5 bands): from 4 s (231 irreducible k-points) to 15 s (1,588 irreducible k-points) on 4 vCPUs (AMD EPYC), summing to 30 s.", "Together these used 18 vCPU-minutes."]}}